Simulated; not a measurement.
{"formula": "BaPdAsO6", "space_group": "P312", "property": "band gap", "method": {"name": "HSE06, without phonons or spin–orbit coupling", "program": "The DFT code, with its own PAW data", "known_error": "We have no test on such magnets, and in our tests on 44 magnetic insulators of 3d metals HSE06 missed the measured gap by 0.7 eV on average."}, "notes": ["The remaining notes are on the crystal's structure and ground state.", "Without a U, r²SCAN can turn an insulating oxide or halide with moments into a metal.", "r²SCAN can give a metal moments that are too large, or that the real one lacks, and can choose the wrong order."], "caution": "Some of these results are doubtful; see the notes after them.", "structure": {"cell": {"a": 5.057, "c": 5.841}, "sites": [["Ba", "1a", 0, 0, 0], ["Pd", "1d", "1/3", "2/3", 0.5], ["As", "1f", "2/3", "1/3", 0.5], ["O", "6l", 0.3905, 0.0204, 0.6817]], "relaxed_in": "r²SCAN", "starting_structure": "a calculated one from the Alexandria database"}, "values": {"band_gap_eV": 0.28, "gap_type": null, "least_direct_gap_eV": null, "sizes_of_the_largest_moments_within_atomic_spheres_μB": {"Pd": 0.26, "O": 0.22}}, "ground_state": {"method": "r²SCAN", "program": "dft", "energy_above_hull_meV_per_atom": 111, "band_gap_eV": 0.0, "magnetic_order": "ferromagnetic", "kind_of_order_is_decided_in_this_method": false}, "notes_on_the_results": {"notes": ["By itself the majority spin has a gap of 3.31 eV, and the minority spin one of 0.28.", "The band edges were sought over the whole zone, but the least direct gap wasn't.", "HSE06's state is the lowest that the DFT code found in a search among other orbitals, spin states and valences, in the ground state's cell and magnetic order.", "It lies 3.7 meV per atom below the state that HSE06 reaches without a search, which has no gap.", "Atoms of O whose moments are alike in size in r²SCAN, at about 0.11 μB, have from 0.05 to 0.22 μB in it.", "Its electrons have less symmetry than the structure, which wasn't relaxed in that state.", "A distortion would probably widen the gap.", "The search can miss a lower state, and doesn't try orders of the charges or orbitals that need a larger cell.", "The gap is from a k-mesh of 135 points, and is 2% narrower on one of 336.", "HSE06 can hold up moments and open a false gap in a compound of a 4d or 5d metal that is really a metal, as many ruthenates and molybdates are.", "The remaining notes are on the crystal's structure and ground state.", "The magnetic order is undecided, since the lowest states are too close to rank with confidence.", "The Pd ions lie on a symmetry axis and, by a rough count from the net moment, may have their d level partly filled. Uniform strains that split it led to no clearly lower state, but no run started from a Jahn–Teller distortion that alternates from ion to ion. So r²SCAN could have missed a gap that needs such a distortion, or an order of the orbitals or charges."]}, "run_times": {"this_property": ["HSE06 single point (9 atoms, 135 k-points, spin-polarised): 59 s on 16 vCPUs (Intel Xeon).", "HSE06 search for a lower state of the electrons (9 atoms, 135 k-points, spin-polarised): 12 min on 16 vCPUs (Intel Xeon).", "HSE06 single point with a search for the band edges (9 atoms, 135 k-points, spin-polarised): 77 s on 16 vCPUs (Intel Xeon).", "HSE06 single point with a search for the band edges, on a denser k-mesh (9 atoms, 336 k-points, spin-polarised): 3.1 min on 16 vCPUs (Intel Xeon).", "Together these used 4.8 vCPU-hours."]}}